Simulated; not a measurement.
{"step": "NH* → H* + N*", "face": "β-Mo₂N(001)", "about": "Part of a network of reactions for the thermal atomic layer deposition of Mo2N on itself. The slab was cut from the crystal at rev-vdW-DF2's lattice (a = 4.244, c = 7.987 Å), and is 10.3 Å thick, with its lowest 67% of atoms held and Mo and N outermost. In rev-vdW-DF2 it had the lowest surface energy of 12 endings with the film's own formula, of 8 low-index faces that aren't polar, each in its smallest cell. In rev-vdW-DF2's tests of this slab with Cl, CO and an adatom, a finer k-mesh than the energies' moved an energy of adsorption by up to 0.03 eV (1.3%), a wider cell (where the site was the same) by 0.01 eV (0.4%), and more held layers by 0.01 eV (0.6%), where the percentages are of those energies' mean size. In rev-vdW-DF2 3.5% of the bulk crystal's phonon modes are imaginary, down to 125i cm⁻¹, so it may distort, though this slab didn't. By that functional's static energies this ending would take up more N wherever the film is stable, so a lone fragment here binds to a face that would probably be partly covered. Vibrations are taken on a rigid slab, so by the reduced mass the stretch of a bond to one of its N, other than H's, can be a quarter or more too low. The film is taken to be this form of the crystal, though it may grow in another, or be amorphous.", "method": "Plane-wave PAW DFT in our DFT code. rev-vdW-DF2 made the structures and vibrations, from starts that learned potentials proposed, and r²SCAN+rVV10, optB88-vdW and RPBE are single points on those structures. optB88-vdW is close kin to rev-vdW-DF2, so their agreement shows little, and RPBE has no dispersion, so it binds large fragments too weakly. A star marks what is adsorbed. Each fragment is alone in its cell on a clean face, where a film that grows is crowded and rough. Energies are electronic, with no zero-point energy unless they say so. The slab is Mo72N36, with its lowest 72 atoms held, in a cell of 1.08 nm² by 25 Å, with a dipole correction. Its k-mesh is 2×2 shifted for structures and 3×3 shifted for energies, which are extrapolated from a Gaussian smearing of 0.2 eV. Each energy had a search for lower electronic states. rev-vdW-DF2's also tested for a magnet, and the other methods have spin only where it found one. Wavenumbers are with the slab held still, so by the reduced mass the stretch of a bond to one of its atoms is too low, by up to about half where that atom is much the lighter. Reactants and products are each at their lowest found, and apart, from runs that aren't among those timed here. Atoms count as bonded within 1.22 times the sum of their covalent radii plus 0.1 Å, and hollows of different stacking aren't told apart.", "search": "The learned potential PET-MAD began 18 scans and 40 guesses with the bonds half made, and refined the lowest, which it also tried at 24 other places. Another learned potential climbed from 32 copies of the lowest tops. DFT tried 1 of the lowest paths, and a lower one may exist. Moves between sites and conformers are taken to be faster than the step. One calculator jumped between all these structures, which is the likely cause of any warning on its trajectory's energy.", "known_errors": ["Against 15 barriers of small molecules on Ru, Rh, Ir and NiAl, derived from measurements (three are those of functionals that match molecular beams, one of them RPBE), the mean absolute error was 0.41 eV (46% of the mean size) in rev-vdW-DF2, 0.50 (55%) in r²SCAN+rVV10, 0.35 (39%) in optB88-vdW and 0.16 (18%) in RPBE. On average rev-vdW-DF2 put the 7 from the gas 0.56 eV (77%) too low, the 5 splittings on the surface 0.29 eV (31%) too low and the 3 recombinations 0.28 eV (22%) too high. In rev-vdW-DF2, 29 differences between them of over 0.2 eV (0.87 on average) were 58% off, and 86% had the right sign. So rev-vdW-DF2 missed our pass mark (0.2 eV and 25%, with differences under 50% off and 85% right in sign). RPBE met it. Trends between faces are barely tested. No measured case had a halogen, a precursor or a large ligand, or was on Mo or a silicide.", "A random 162 steps were searched again on PET-MAD alone, about three times as hard and from another seed. In rev-vdW-DF2 its top was over 0.1 eV lower (about 14% of a typical barrier) in 24, and that much higher in 11. Only 10 of the lower ones were converged saddles that lead to the products, and those were at most 0.5 eV lower.", "As a test of the program alone, VASP made r²SCAN+rVV10 single points on the same structures for 1099 steps of smaller fragments without spin. Its barriers differed from our DFT code's by a mean 0.004 eV (0.6% of their mean size), and by at most 0.03."], "outcome": "The top is a saddle that was converged on DFT's forces, with a negative curvature along its mode. DFT relaxations from its two sides gave the structures before and after it. Those could stop at 0.05 eV/Å, so either may be a shelf and no true minimum.", "top_above_the_reactants_eV": {"rev-vdW-DF2": 1.09, "r²SCAN+rVV10": 1.09, "optB88-vdW": 1.12, "RPBE": 1.11, "range": "0.03 eV, 3% of their mean size (0.03 eV without RPBE)"}, "reaction_energy_eV": {"rev-vdW-DF2": -0.07, "r²SCAN+rVV10": -0.04, "optB88-vdW": -0.01, "RPBE": 0.01, "range": "0.08 eV, of values near zero (0.06 eV without RPBE)", "signs": "too near zero to tell"}, "rates": {"about": "By transition-state theory, at kT/h over the highest in free energy of the top and the two sides, with no tunnelling, diffusion or count of equivalent paths. Where two fragments meet, a constant is per site, and is to be multiplied by both coverages. The adsorbate's atoms vibrate harmonically on a rigid slab, with imaginary modes and those under 50 cm⁻¹ raised to that, which understates the entropy of what is loosely bound.", "°C": [200, 300, 400], "forward": {"rev-vdW-DF2_zero_point_change_to_the_top_eV": -0.15, "rev-vdW-DF2_prefactor_over_the_top_at_300_°C_per_s": "8.5e+12", "log10_rate_constant_per_s": {"rev-vdW-DF2": [2.9, 4.7, 6.0], "r²SCAN+rVV10": [2.9, 4.7, 5.9], "optB88-vdW": [2.5, 4.4, 5.7], "RPBE": [2.6, 4.5, 5.8], "range": [0.4, 0.3, 0.3], "range_without_RPBE": [0.4, 0.3, 0.3]}}, "backward": {"rev-vdW-DF2_zero_point_change_to_the_top_eV": 0.02, "rev-vdW-DF2_prefactor_over_the_top_at_300_°C_per_s": "6.7e+12", "log10_rate_constant_per_s": {"rev-vdW-DF2": [0.3, 2.5, 4.0], "r²SCAN+rVV10": [0.5, 2.6, 4.2], "optB88-vdW": [0.5, 2.7, 4.2], "RPBE": [0.8, 2.9, 4.4], "range": [0.5, 0.4, 0.4], "range_without_RPBE": [0.2, 0.2, 0.2]}}}, "in_rev-vdW-DF2": {"apart": {"NH*": "N to 4 Mo", "H*": "H to 4 Mo", "N*": "N to 4 Mo"}, "along_the_path": {"before": {"eV_against_the_top_on_the_structures_mesh": -1.09, "parting_N1–H2_Å": 1.03, "bonded": "N to 4 Mo"}, "top": {"eV_against_the_top_on_the_structures_mesh": 0.0, "parting_N1–H2_Å": 1.45, "bonded": "N to 4 Mo; H to 1 Mo"}, "after": {"eV_against_the_top_on_the_structures_mesh": -0.89, "parting_N1–H2_Å": 2.71, "bonded": "N to 5 Mo; H to 1 Mo"}}, "at_the_top": {"bonds_to_the_slab_Å": {"N1–Mo(s)": [2.14, 2.14, 2.16, 2.33], "H2–Mo(s)": [1.83]}, "bader_charge_e": -1.17, "bader_charges_e": {"N1": -1.14, "H2": -0.03}, "work_function_eV": {"clean": 4.15, "with_it": 4.23}, "d_band_centre_of_the_bonded_atoms_when_clean_eV": -0.3, "largest_move_of_a_slab_atom_Å": 0.2, "wavenumbers_cm-1": "1241i 329 379 419 784 1473", "structure_Å": "N1 0.00 0.00 0.68; H2 0.89 0.87 1.43; Mo(s) -1.51 -1.49 -0.27; Mo(s) 1.38 1.37 -0.27; Mo(s) -1.43 1.29 -0.25; Mo(s) 1.28 -1.44 -0.25"}}, "run_times": ["a search for a fragment's poses with the learned potential PET-MAD (110 atoms): 158 s on 16 vCPUs (AMD EPYC).", "a search for a step's saddles with the learned potential PET-MAD (110 atoms): 490 s on 16 vCPUs (AMD EPYC).", "rev-vdW-DF2 search for a saddle and its ends in our DFT code, with the learned potential PET-MAD choosing the steps (110 atoms): 506 s on 16 vCPUs (AMD EPYC).", "rev-vdW-DF2 relaxation of a slab in our DFT code (108 atoms): 56 s on 16 vCPUs (AMD EPYC).", "rev-vdW-DF2 single point on a slab in our DFT code, with a search for lower electronic states, 3 runs (108 to 110 atoms): 35 to 862 s each on 16 vCPUs (AMD EPYC, Intel Xeon).", "r²SCAN+rVV10 single point on a slab in our DFT code, with a search for lower electronic states, 2 runs (108 to 110 atoms): 229 to 332 s each on 16 vCPUs (AMD EPYC, Intel Xeon).", "optB88-vdW single point on a slab in our DFT code, with a search for lower electronic states, 2 runs (108 to 110 atoms): 59 to 247 s each on 16 vCPUs (AMD EPYC, Intel Xeon).", "RPBE single point on a slab in our DFT code, with a search for lower electronic states, 2 runs (108 to 110 atoms): 79 to 180 s each on 16 vCPUs (Intel Xeon).", "searches for saddles and their ends with a learned potential, and not DFT (110 atoms): 14 s on one shared H100.", "rev-vdW-DF2 force constants of an adsorbate by finite differences in our DFT code (110 atoms): 561 s on 16 vCPUs (Intel Xeon)."]}